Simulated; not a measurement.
{"formula": "MnPtSbO6", "space_group": "Pc", "property": "band gap and magnetic moments under pressure", "method": {"name": "r²SCAN+U (U = 1.7 eV on Mn), from cells of slightly less and more volume with the shape and atoms relaxed, at 0 K", "program": "dft", "known_error": "In our tests of r²SCAN on nine mostly stiff crystals without moments, the gap's dE/d ln V was on average 1.0 eV from the measured one and its dE/dP 7 meV per GPa, though a soft crystal's error per GPa can be many times that, and those tests say nothing of a magnet's slopes."}, "notes": ["The slopes leave out spin–orbit coupling, which can change them.", "The remaining notes are on the crystal's structure and ground state.", "In our tests on oxides, the gap in r²SCAN with a U missed measured ones by 0.5 eV on average, and was about as often too wide as too narrow.", "r²SCAN+U can choose the wrong magnetic order, or give one to a crystal that really has none."], "caution": "Some of these results are doubtful; see the notes after them.", "values": {"gap_slope_with_pressure_meV_per_GPa": null, "gap_slope_with_log_volume_eV": null, "least_direct_gap_slope_with_log_volume_eV": -2.32, "log_moment_slope_with_log_volume": 0.19, "hydrostatic_bulk_modulus_GPa": 210}, "structure": {"cell": {"a": 4.599, "b": 4.603, "c": 10.301, "beta": 114.88}, "sites": [["Mn", "2a", 0, 0.2488, 0], ["Pt", "2a", 0.3324, 0.2391, 0.3342], ["Sb", "2a", 0.665, 0.2629, 0.6681], ["O", "2a", 0.0229, 0.0729, 0.8351], ["O", "2a", 0.3105, 0.4483, 0.5018], ["O", "2a", 0.3619, 0.0401, 0.1679], ["O", "2a", 0.6364, 0.4602, 0.8319], ["O", "2a", 0.6959, 0.0611, 0.5022], ["O", "2a", 0.9728, 0.4272, 0.1634]], "relaxed_in": "r²SCAN+U (U = 1.7 eV on Mn)", "starting_structure": "a guess, made by putting other elements into another crystal's structure, and relaxing or resizing it with learned potentials"}, "ground_state": {"method": "r²SCAN+U", "program": "dft", "energy_above_hull_meV_per_atom": 16, "band_gap_eV": 0.5, "band_gap_with_spin_orbit_eV": 0.52, "magnetic_order": "ferromagnetic"}, "notes_on_the_results": {"notes": ["With 2% less and more volume (steps of 0.02 in ln V), and the shape and atoms relaxed, in the same magnetic order, the pressure changes by +4.42 and −3.98 GPa, which is a bulk modulus of 210 GPa. Each 1% of volume changes a by 0.43%, b by 0.45% and c by 0.18%, and the angles too.", "The r²SCAN+U gap changes by +7 meV when squeezed and by −43 meV when stretched. Those make no single slope, as the top of the valence bands moves to another k-point when stretched. The squeezed side alone gives a dE/d ln V of −0.37 eV and the stretched side −2.15, and neither counts as a result.", "The least direct gap changes by +49 meV when squeezed and by −44 meV when stretched, so its dE/d ln V is −2.32 eV and its dE/dP is 11.0 meV per GPa.", "The integral of the spin density's size, which is 0.47 μB per atom, changes by −0.38% when squeezed and by +0.40% when stretched, so d ln m/d ln V is 0.19. The net moment doesn't change."]}, "run_times": {"this_property": ["r²SCAN+U relaxation in a fixed cell, 7 runs (18 atoms, 196 k-points, spin-polarised): from 57 s (3 steps) to 2.4 min (5 steps) on 16 vCPUs (AMD EPYC), summing to 9.8 min.", "r²SCAN+U single point with band energies, 3 runs (18 atoms, 196 k-points, bands at 62 k-points, spin-polarised): 31 to 35 s each on 16 vCPUs (AMD EPYC), summing to 99 s.", "Together these used 3.0 vCPU-hours."]}}